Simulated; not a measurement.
{"formula": "PtSiP", "space_group": "P2_1", "property": "electric field gradients and quadrupole couplings", "method": {"name": "r²SCAN", "program": "dft", "known_error": "In our tests on 74 crystals, 83 quadrupole couplings of various elements lay typically 10% from the measured ones, and within 25% four times in five, though small ones can be far off."}, "notes": ["The gradients are for atoms at rest. Vzz is the tensor's principal value of largest size. A site's number counts its element's sites in the structure's order.", "Spin–orbit coupling is left out, which can move the gradients at and beside Pt. In our tests it moved some heavy elements' by next to nothing, and Bi's in Bi₂Se₃ by over half."], "caution": "Some of these results are doubtful; see the notes after them.", "values": {"sites": {"Pt1": {"Vzz_1e21_V_per_m2": null}, "Pt2": {"Vzz_1e21_V_per_m2": null}, "Si1": {"Vzz_1e21_V_per_m2": 5.35, "asymmetry": 0.7}, "Si2": {"Vzz_1e21_V_per_m2": -1.88, "asymmetry": 0.53}, "P1": {"Vzz_1e21_V_per_m2": 7.32, "asymmetry": 0.22, "Vzz_axis": "at 85° to its shortest bond (to Si)"}, "P2": {"Vzz_1e21_V_per_m2": -4.14, "asymmetry": 0.52, "Vzz_axis": "at 33° to its shortest bond (to Si)"}}}, "structure": {"cell": {"a": 5.906, "b": 5.948, "c": 6.013, "beta": 113.26}, "sites": [["Pt", "2a", 0.2272, 0, 0.4615], ["Pt", "2a", 0.2355, 0.5007, 0.9592], ["Si", "2a", 0.1659, 0.875, 0.0603], ["Si", "2a", 0.3397, 0.3766, 0.381], ["P", "2a", 0.1671, 0.6203, 0.56], ["P", "2a", 0.3393, 0.119, 0.8779]], "relaxed_in": "r²SCAN", "starting_structure": "a calculated one from the Alexandria database"}, "ground_state": {"method": "r²SCAN", "program": "dft", "energy_above_hull_meV_per_atom": 43, "magnetic_order": "none"}, "notes_on_the_results": {"notes": ["In 10²¹ V/m², Vzz comes out as +24.4 (asymmetry 0.46) at Pt1 and +22.1 (asymmetry 0.17) at Pt2. That isn't given as a value, since it's what is left of large parts that cancel, on which our codes have disagreed.", "By Löwdin's projections, P1's p orbital along the axis of Vzz holds 1.08 electrons, and the two across it 1.25 each on average; P2's p orbital along the axis of Vzz holds 1.25 electrons, and the two across it 1.16 each on average. These counts move charge from anions to cations, so they compare only between sites with like neighbours, and to about 0.03 electron. In our tests an imbalance of under 0.2 electron followed the gradient poorly.", "The remaining notes are on the crystal's structure and ground state.", "Another structure of this formula, one built by analogy with a form of PtSiSb, in space group Pbca, lies 8 meV per atom below the crystal.", "In r²SCAN, a gap as narrow as this crystal's is often half the real one, or less."]}, "run_times": {"this_property": ["r²SCAN single point with electric field gradients (12 atoms, 192 k-points): 28 s on 4 vCPUs (Intel Xeon).", "r²SCAN single point (12 atoms, 192 k-points): 50 s on 4 vCPUs (Intel Xeon).", "Together these used 5.2 vCPU-minutes."]}}